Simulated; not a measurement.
{"property": "core-level binding energies and their shifts (XPS)", "surface": "bare Ru(0001)", "species": "Ru(dmbd)(CO)3 (tricarbonyl(2,3-dimethylbutadiene)ruthenium), after a reaction on the surface. It is split into C8H10O2Ru (bonded to the surface's Ru) and CO (bonded to the surface's Ru). Within the adsorbate 3 Ru–C bonds opened and 1 Ru–O bond formed.", "structure_from": "r²SCAN+rVV10 in our DFT code relaxed it, after a search with a learned potential. That search was for the whole adsorbate and met this product on the way, so other products may lie lower, and the barrier to it wasn't calculated. In that functional it lies at -4.39 eV from the clean slab and the free adsorbate.", "series": ["Core levels of the products of the adsorption of compounds of Ru on bare Ru(0001), changing the ligands", "Core levels of the products of the adsorption of Ru(dmbd)(CO)3 on the close-packed faces of bare metals, changing the metal", "Core levels of the products of the adsorption of Ru(dmbd)(CO)3 on the metals, nitrides and oxides that meet in selective deposition, changing the surface", "Core levels of the products of the adsorption of Ru(dmbd)(CO)3 on Ru(0001), changing how the surface is ended"], "slab": "The slab was cut from the bulk crystal, with 4 atomic layers. The lowest 2 are held at the bulk's places. Here its cell has 65 Ru, 9 C, 10 H and 3 O in all, on 1.01 nm², which makes 0.99 of the added species per nm².", "definition": "A binding energy is the energy that takes one electron out of that atom's core shell, with the other electrons relaxed and the nuclei held, as in the main line of an X-ray photoelectron spectrum (XPS). It counts from the Fermi level. For a shift from a gas, the clean face's work function is added. A shift is this line less the other, so that a positive one is a higher binding energy. Its initial-state part is the change in the depth of the shell's Kohn–Sham level without a hole, and its final-state part is the rest, which is negative where the hole is better screened. Satellites, multiplets and vibrations are left out.", "method": "Plane-wave PAW DFT in VASP 6.6.1, in r²SCAN, RPBE and PBEsol, all on that one structure, with a cutoff of 450 eV, real-space projectors, Gaussian smearing of 0.15 eV, a shifted 3×3 mesh, and the Coulomb kernel cut off across the vacuum. The PAW files are Ru, C, H and O. Each energy is the difference of two self-consistent total energies, with and without the hole (ΔSCF). The hole is spherical and has no spin, and the rest of the core is frozen. The runs have no spin. The electron goes to the Fermi level. Our own classical correction, for a charge and its mirror image with the calculated dipole, takes out the repulsion of the hole's periodic images. Charges are Bader's, from critic2, and count the hole's own. They're only a rough guide to a shift, since a hole makes its atom's basin swell, and the border between two atoms of one element moves easily. So a species' gain of Bader electrons overstates what the hole draws from the slab, most of all where its atom is bonded to the surface. A bond here is a distance within about 0.4 Å of the sum of two covalent radii.", "scale": "The calculation gives only differences, so each functional is made to match one measured line of each element, which no shift depends on: Ru 3d5/2 at 280 eV from the Fermi level in ruthenium (as given by the X-Ray Data Booklet); O 1s at 539.9 eV in H2O gas (as given by Ozaki et al., 2016); C 1s at 290.84 eV in CH4 gas (as given by Wang and Chong, 2025).", "known_errors": "Our lab check was on faces of metals, clean and with atoms or small molecules. r²SCAN missed 19 measured shifts of the substrate's own top atoms by 0.07 eV on average, or 20% of their mean size (RPBE by 0.06 eV and PBEsol by 0.06 eV), and by 0.1 at most, and had the right sign in 15 of the 15 of 0.2 eV or more. It missed 34 binding energies by 0.20 eV on average, or 0.05% (RPBE by 0.26 eV and PBEsol by 0.27 eV), and by 0.7 at most. In a change of those from one species or surface to another it missed by 0.29 eV, or 23% of the changes' mean size. That met our own marks. It had no case like this one, with such a species on this sort of substrate, so these values' errors may be larger. A transition metal's own line in a compound is less sure: r²SCAN missed 6 measured shifts of Ti, Cr, Fe and Co between gases by 0.45 eV on average, or 18% (HSE06 by 0.30 eV). On the molecules by which we chose the PAW files, r²SCAN's shifts differed on average from those of all-electron PySCF, whose whole core relaxes, by 0.34 eV for Ru (5%; 3 molecules; 0.07 eV in the final-state part alone), 0.03 eV for O (2%; 8 molecules; 0.05 eV in the final-state part alone) and 0.05 eV for C (1%; 10 molecules; 0.03 eV in the final-state part alone). In tests on Al, Cu or Ru, a line moved by 0.02 eV on average and 0.07 at most with the holes twice as far apart, at the same coverage (6 holes, in PBEsol); by 0.01 eV on average and 0.02 at most with a finer k-mesh (6 holes, in PBEsol); by 0.04 eV on average and 0.14 at most with a cutoff of 600 eV and exact projectors (6 holes, in r²SCAN). At the top of a tall species the holes' distance moved one by 0.11 eV. No thicker slab of a metal was tested. No shift of a surface species from a free molecule was checked against measurements, and such a one also has the error of the face's vacuum level. The lines are for this coverage, and include the field of the species in the other cells. In three PBEsol tests outside metals, a quarter of the coverage moved a line by 0.14 to 0.37 eV, or 14 to 27% of the species' change to the vacuum level. A line also depends on its structure: bonds 0.02 Å shorter moved one molecule's Hf 4f by 0.22 eV.", "not_calculated": "The lines of 5 further sorts of atom in or beside the species.", "substrate": {"about": "Its own lines are of a hole in a supercell of 96 atoms of the bulk crystal, at the slab's calculated lattice. The scales' crystals have lattices of their own, so even a pure metal's line can differ a little from the one that sets its scale.", "binding_energy_eV": {"Ru 3d5/2": {"r²SCAN": 279.99, "RPBE": 280.0, "PBEsol": 279.99}}, "clean_face's_work_function_eV": {"r²SCAN": 5.05, "RPBE": 4.87, "PBEsol": 5.17}, "work_function_with_the_species_in_r²SCAN_eV": 4.48}, "lines": [{"line": "Ru 3d5/2", "atom": "Ru1", "which_is": "Ru in C9H10O3Ru, bonded to 4 C and O, and to 2 Ru of the surface", "atoms_like_it_with_itself": 1, "bond_lengths_ang": {"C": [1.86, 2.05, 2.16, 2.2], "O": [2.3], "surface Ru": [2.57, 3.18]}, "height_over_the_clean_face's_outermost_heavy_atom_ang": 2.3, "binding_energy_eV": {"r²SCAN": 280.25, "RPBE": 280.21, "PBEsol": 280.16}, "shifts": [{"from": "the substrate's own line", "eV": {"r²SCAN": 0.26, "RPBE": 0.22, "PBEsol": 0.17}, "initial-state_part_in_r²SCAN_eV": -0.18, "final-state_part_in_r²SCAN_eV": 0.44}, {"from": "free Ru(dmbd)(CO)3's Ru bonded to 7 C", "eV": {"r²SCAN": -2.1, "RPBE": -2.13, "PBEsol": -1.88}, "initial-state_part_in_r²SCAN_eV": 0.37, "final-state_part_in_r²SCAN_eV": -2.47}], "in_r²SCAN": {"bader_charge_without_and_with_the_hole_e": [0.64, 0.26], "species'_gain_of_bader_electrons_with_the_hole": 1.04, "correction_for_the_hole's_images_already_included_eV": -0.01}}, {"line": "O 1s", "atom": "O2", "which_is": "O in C9H10O3Ru, bonded to C, and to Ru of the surface", "atoms_like_it_with_itself": 1, "bond_lengths_ang": {"C": [1.26], "surface Ru": [2.17]}, "height_over_the_clean_face's_outermost_heavy_atom_ang": 2.1, "binding_energy_eV": {"r²SCAN": 530.59, "RPBE": 530.62, "PBEsol": 530.76}, "shifts": [{"from": "free Ru(dmbd)(CO)3's O bonded to C", "eV": {"r²SCAN": -3.52, "RPBE": -3.5, "PBEsol": -3.25}, "initial-state_part_in_r²SCAN_eV": -0.34, "final-state_part_in_r²SCAN_eV": -3.18}], "in_r²SCAN": {"bader_charge_without_and_with_the_hole_e": [-1.12, -0.76], "species'_gain_of_bader_electrons_with_the_hole": 0.87, "correction_for_the_hole's_images_already_included_eV": 0.0}}, {"line": "C 1s", "atom": "C3", "which_is": "C in C9H10O3Ru, bonded to O, and to 3 Ru of the surface", "atoms_like_it_with_itself": 1, "bond_lengths_ang": {"O": [1.24], "surface Ru": [2.04, 2.07, 2.08]}, "height_over_the_clean_face's_outermost_heavy_atom_ang": 1.3, "binding_energy_eV": {"r²SCAN": 284.79, "RPBE": 284.8, "PBEsol": 284.99}, "shifts": [{"from": "free Ru(dmbd)(CO)3's C bonded to O and Ru", "eV": {"r²SCAN": -3.17, "RPBE": -3.03, "PBEsol": -2.83}, "initial-state_part_in_r²SCAN_eV": 0.11, "final-state_part_in_r²SCAN_eV": -3.28}], "in_r²SCAN": {"bader_charge_without_and_with_the_hole_e": [0.47, -0.22], "species'_gain_of_bader_electrons_with_the_hole": 1.21, "correction_for_the_hole's_images_already_included_eV": 0.0}}, {"line": "C 1s", "atom": "C4", "which_is": "C in C9H10O3Ru, bonded to O and Ru, and to 3 Ru of the surface", "atoms_like_it_with_itself": 1, "bond_lengths_ang": {"O": [1.26], "Ru": [2.05], "surface Ru": [2.11, 2.13, 2.36]}, "height_over_the_clean_face's_outermost_heavy_atom_ang": 1.5, "binding_energy_eV": {"r²SCAN": 285.12, "RPBE": 285.14, "PBEsol": 285.34}, "shifts": [{"from": "free Ru(dmbd)(CO)3's C bonded to O and Ru", "eV": {"r²SCAN": -2.85, "RPBE": -2.69, "PBEsol": -2.49}, "initial-state_part_in_r²SCAN_eV": 0.41, "final-state_part_in_r²SCAN_eV": -3.26}], "in_r²SCAN": {"bader_charge_without_and_with_the_hole_e": [0.46, -0.24], "species'_gain_of_bader_electrons_with_the_hole": 1.11, "correction_for_the_hole's_images_already_included_eV": 0.0}}, {"line": "C 1s", "atom": "C5", "which_is": "C in C9H10O3Ru, bonded to 2 H and C, and to 3 Ru of the surface", "atoms_like_it_with_itself": 1, "bond_lengths_ang": {"H": [1.12, 1.15], "C": [1.46], "surface Ru": [2.18, 2.27, 2.41]}, "height_over_the_clean_face's_outermost_heavy_atom_ang": 1.7, "binding_energy_eV": {"r²SCAN": 284.66, "RPBE": 284.69, "PBEsol": 284.77}, "shifts": [{"from": "free Ru(dmbd)(CO)3's C bonded to 2 H, C and Ru", "eV": {"r²SCAN": -0.11, "RPBE": -0.21, "PBEsol": -0.01}, "initial-state_part_in_r²SCAN_eV": 2.32, "final-state_part_in_r²SCAN_eV": -2.43}], "in_r²SCAN": {"bader_charge_without_and_with_the_hole_e": [-0.34, -1.16], "species'_gain_of_bader_electrons_with_the_hole": 0.84, "correction_for_the_hole's_images_already_included_eV": 0.0}}, {"line": "C 1s", "atom": "C6", "which_is": "C in C9H10O3Ru, bonded to 3 C, and to Ru of the surface", "atoms_like_it_with_itself": 1, "bond_lengths_ang": {"C": [1.46, 1.48, 1.51], "surface Ru": [2.31]}, "height_over_the_clean_face's_outermost_heavy_atom_ang": 2.5, "binding_energy_eV": {"r²SCAN": 284.35, "RPBE": 284.36, "PBEsol": 284.53}, "shifts": [{"from": "free Ru(dmbd)(CO)3's C bonded to 3 C and Ru", "eV": {"r²SCAN": -1.62, "RPBE": -1.67, "PBEsol": -1.44}, "initial-state_part_in_r²SCAN_eV": 1.08, "final-state_part_in_r²SCAN_eV": -2.7}], "in_r²SCAN": {"bader_charge_without_and_with_the_hole_e": [-0.07, -1.08], "species'_gain_of_bader_electrons_with_the_hole": 0.92, "correction_for_the_hole's_images_already_included_eV": 0.0}}, {"line": "O 1s", "atom": "O7", "which_is": "O in C9H10O3Ru, bonded to C and Ru", "atoms_like_it_with_itself": 1, "bond_lengths_ang": {"C": [1.24], "Ru": [2.3]}, "height_over_the_clean_face's_outermost_heavy_atom_ang": 2.5, "binding_energy_eV": {"r²SCAN": 530.56, "RPBE": 530.57, "PBEsol": 530.73}, "shifts": [{"from": "free Ru(dmbd)(CO)3's O bonded to C", "eV": {"r²SCAN": -3.55, "RPBE": -3.54, "PBEsol": -3.27}, "initial-state_part_in_r²SCAN_eV": -0.37, "final-state_part_in_r²SCAN_eV": -3.18}], "in_r²SCAN": {"bader_charge_without_and_with_the_hole_e": [-1.13, -0.76], "species'_gain_of_bader_electrons_with_the_hole": 0.97, "correction_for_the_hole's_images_already_included_eV": 0.0}}, {"line": "O 1s", "atom": "O8", "which_is": "O in C9H10O3Ru, bonded to C", "atoms_like_it_with_itself": 1, "bond_lengths_ang": {"C": [1.15]}, "height_over_the_clean_face's_outermost_heavy_atom_ang": 4.4, "doubt": "The hole draws much of an electron from the slab, although it lies over 4 Å above the surface. That state may be weak in a spectrum, whose main line would then lie higher.", "binding_energy_eV": {"r²SCAN": 532.4, "RPBE": 532.32, "PBEsol": 532.39}, "shifts": [{"from": "free Ru(dmbd)(CO)3's O bonded to C", "eV": {"r²SCAN": -1.72, "RPBE": -1.79, "PBEsol": -1.62}, "initial-state_part_in_r²SCAN_eV": 0.51, "final-state_part_in_r²SCAN_eV": -2.23}], "in_r²SCAN": {"bader_charge_without_and_with_the_hole_e": [-1.14, -0.73], "species'_gain_of_bader_electrons_with_the_hole": 0.9, "correction_for_the_hole's_images_already_included_eV": -0.03}}, {"line": "Ru 3d5/2", "atom": "Ru9", "which_is": "surface Ru bonded to 9 Ru, and to 2 C and Ru of the species", "atoms_like_it_with_itself": 1, "bond_lengths_ang": {"Ru": "2.64 to 2.78", "species C": [2.18, 2.31], "species Ru": [3.18]}, "height_over_the_clean_face's_outermost_heavy_atom_ang": 0.2, "binding_energy_eV": {"r²SCAN": 279.81, "RPBE": 279.83, "PBEsol": 279.84}, "shifts": [{"from": "the substrate's own line", "eV": {"r²SCAN": -0.18, "RPBE": -0.17, "PBEsol": -0.15}, "initial-state_part_in_r²SCAN_eV": -0.18, "final-state_part_in_r²SCAN_eV": 0.0}], "in_r²SCAN": {"bader_charge_without_and_with_the_hole_e": [0.1, -0.19], "correction_for_the_hole's_images_already_included_eV": 0.0}}, {"line": "Ru 3d5/2", "atom": "Ru10", "which_is": "surface Ru bonded to H and 9 Ru, and to C of the species", "atoms_like_it_with_itself": 1, "bond_lengths_ang": {"H": [1.92], "Ru": "2.58 to 2.74", "species C": [2.27]}, "height_over_the_clean_face's_outermost_heavy_atom_ang": 0.0, "binding_energy_eV": {"r²SCAN": 279.77, "RPBE": 279.78, "PBEsol": 279.79}, "shifts": [{"from": "the substrate's own line", "eV": {"r²SCAN": -0.22, "RPBE": -0.22, "PBEsol": -0.2}, "initial-state_part_in_r²SCAN_eV": -0.19, "final-state_part_in_r²SCAN_eV": -0.03}], "in_r²SCAN": {"bader_charge_without_and_with_the_hole_e": [0.04, -0.24], "correction_for_the_hole's_images_already_included_eV": 0.0}}, {"line": "Ru 3d5/2", "atom": "Ru11", "which_is": "surface Ru bonded to 9 Ru, and to C and Ru of the species", "atoms_like_it_with_itself": 1, "bond_lengths_ang": {"Ru": "2.55 to 2.75", "species C": [2.07], "species Ru": [2.57]}, "height_over_the_clean_face's_outermost_heavy_atom_ang": -0.1, "binding_energy_eV": {"r²SCAN": 279.69, "RPBE": 279.72, "PBEsol": 279.72}, "shifts": [{"from": "the substrate's own line", "eV": {"r²SCAN": -0.3, "RPBE": -0.28, "PBEsol": -0.28}, "initial-state_part_in_r²SCAN_eV": -0.32, "final-state_part_in_r²SCAN_eV": 0.02}], "in_r²SCAN": {"bader_charge_without_and_with_the_hole_e": [0.01, -0.3], "correction_for_the_hole's_images_already_included_eV": 0.0}}, {"line": "Ru 3d5/2", "atom": "Ru12", "which_is": "surface Ru bonded to 9 Ru, and to O and C of the species", "atoms_like_it_with_itself": 1, "bond_lengths_ang": {"Ru": "2.58 to 2.79", "species O": [2.17], "species C": [2.36]}, "height_over_the_clean_face's_outermost_heavy_atom_ang": 0.0, "binding_energy_eV": {"r²SCAN": 279.86, "RPBE": 279.87, "PBEsol": 279.89}, "shifts": [{"from": "the substrate's own line", "eV": {"r²SCAN": -0.13, "RPBE": -0.13, "PBEsol": -0.11}, "initial-state_part_in_r²SCAN_eV": -0.08, "final-state_part_in_r²SCAN_eV": -0.05}], "in_r²SCAN": {"bader_charge_without_and_with_the_hole_e": [0.19, -0.11], "correction_for_the_hole's_images_already_included_eV": 0.0}}], "agreement_of_the_functionals": {"shifts_whose_sign_they_agree_on": 12, "shifts_whose_sign_they_disagree_on": 0, "other_shifts_within_0.1_eV_of_zero_in_one_or_more": 1, "their_mean_span": "0.17 eV, or 12% of the shifts' mean size"}, "clean_face's_top_atoms'_binding_energies_in_r²SCAN_eV": ["Ru bonded to 9 Ru, 0.0 Å deep: 279.65", "Ru bonded to 12 Ru, 2.0 Å deep: 280.16"], "structure": {"about": "In Å, with z along the outward normal. The atoms with lines are numbered, and the rest of the species and the slab's nearest atoms follow.", "cell_ang": [[10.788, 0.0, 0.0], [-5.394, 9.343, 0.0], [0.0, 0.0, 22.0]], "atoms": ["Ru1 0.00 0.00 0.00", "O2 2.83 -1.13 -0.17", "C3 -1.96 1.68 -0.91", "C4 1.83 -0.59 -0.71", "C5 -2.14 -3.03 -0.51", "C6 -2.29 -1.78 0.23", "O7 -1.77 1.45 0.29", "O8 1.54 1.45 2.13", "Ru9 -1.97 -1.47 -2.03", "Ru10 -3.37 -3.81 -2.25", "Ru11 -0.66 0.89 -2.32", "Ru12 3.40 -1.47 -2.23", "C 0.07 -1.84 1.13", "C -1.26 -1.35 1.20", "C -1.72 -0.72 2.49", "C -3.71 -1.38 0.59", "H 0.69 -1.76 2.02", "H 0.36 -2.64 0.46", "H -0.86 -0.42 3.09", "H -2.35 0.16 2.33", "H -2.30 -1.44 3.08", "H -3.84 -0.30 0.63", "H -4.00 -1.80 1.57", "H -4.45 -1.81 -0.12", "H -3.07 -3.69 -0.36", "H -1.26 -3.64 -0.21", "C 0.92 0.89 1.35", "Ru -2.01 3.28 -2.18", "Ru -3.40 0.87 -2.19", "Ru 1.99 0.93 -2.16", "Ru -0.65 -3.81 -2.25", "Ru 0.66 -1.48 -2.25", "Ru -4.71 -1.43 -2.26", "Ru 0.69 1.67 -4.33", "Ru -0.67 -0.70 -4.34", "Ru -3.36 -5.36 -4.31", "Ru -4.70 -3.02 -4.31", "Ru 4.73 -0.68 -4.29", "Ru -2.05 1.67 -4.35", "Ru 3.39 -3.02 -4.31", "Ru 2.04 -0.68 -4.32", "Ru -2.01 -3.01 -4.34", "Ru -4.69 -6.11 -2.27", "Ru 4.71 -3.81 -2.27", "Ru -2.02 -6.18 -2.27", "Ru 2.04 -3.83 -2.28", "Ru -3.32 -0.69 -4.28", "Ru 4.76 0.91 -2.27", "Ru 0.65 -6.11 -2.26"]}, "run_times": ["the ground state of a slab in VASP, in PBEsol and then RPBE and then r²SCAN (87 atoms): 1,114 s on 16 vCPUs (AMD EPYC).", "a core hole of a slab in VASP, in PBEsol and then RPBE and then r²SCAN, 12 runs (87 atoms): 1,253 to 2,455 s each on 16 vCPUs (AMD EPYC, Intel Xeon)."]}